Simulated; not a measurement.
{"formula": "PdF3", "space_group": "R-3c", "property": "magnetic moments under pressure", "method": {"name": "r²SCAN, from cells of slightly less and more volume with the shape and atoms relaxed, at 0 K", "program": "dft", "known_error": "In our tests of r²SCAN on three strongly magnetic metals, the net moment's fall with pressure was within 12% of the measured one in two of them, but three times too small in YFe₂, and in 29 crystals whose d ln m/d ln V was 1 or more, another meta-GGA found no magnetic order in half, and typically differed by a factor of two in the rest."}, "notes": ["The remaining notes are on the crystal's structure and ground state.", "A real form can lie above another if it is made at high pressure or temperature. DFT can also misrank two forms, as r²SCAN puts rutile above anatase, and hcp Co above bcc.", "Without a U, r²SCAN can turn an insulating oxide or halide with moments into a metal.", "r²SCAN can give a metal moments that are too large, or that the real one lacks, and can choose the wrong order."], "caution": "Some of these results are doubtful; see the notes after them.", "values": {"log_moment_slope_with_log_volume": -0.02, "hydrostatic_bulk_modulus_GPa": 35.9}, "structure": {"cell": {"a": 5.032, "c": 14.111}, "sites": [["Pd", "6b", 0, 0, 0], ["F", "18e", 0.3508, 0, 0.25]], "relaxed_in": "r²SCAN", "starting_structure": "a calculated one from the Materials Project"}, "ground_state": {"method": "r²SCAN", "program": "dft", "energy_above_hull_meV_per_atom": 20, "magnetic_order": "ferromagnetic"}, "notes_on_the_results": {"notes": ["With 2% less and more volume (steps of 0.02 in ln V), and the shape and atoms relaxed, in the same magnetic order, the pressure changes by +0.76 and −0.68 GPa, which is a bulk modulus of 35.9 GPa. Each 1% of volume changes a by 0.54% and c by −0.08%.", "The integral of the spin density's size, which is 0.26 μB per atom, changes by +0.05% when squeezed and by −0.04% when stretched, so d ln m/d ln V is −0.02. The net moment doesn't change.", "Its elastic constants didn't settle whether the structure is mechanically stable, and these results are for it with its symmetry kept.", "The remaining notes are on the crystal's structure and ground state.", "The crystal lies 20 meV per atom above another structure of this formula, one from our own calculations in space group R-3.", "The Pd ions lie on a symmetry axis and, by a rough count from the net moment, may have their d level partly filled, and no run started from a Jahn–Teller distortion that alternates from ion to ion. So r²SCAN could have missed a gap that needs such a distortion, or an order of the orbitals or charges."]}, "run_times": {"this_property": ["r²SCAN relaxation in a fixed cell, 5 runs (8 atoms, 1,024 k-points, spin-polarised): from 9 s (1 step) to 54 s (3 steps) on 16 vCPUs, summing to 2.7 min."]}}